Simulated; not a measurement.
{"formula": "DyMoO4F", "space_group": "P2_1/c", "property": "lattice thermal conductivity", "of": {"temperature_K": 300}, "method": {"name": "the phonons' Boltzmann equation with three-phonon, four-phonon and isotope scattering, and wave-like tunnelling between branches, on forces from r²SCAN", "program": "Our DFT code, phono3py 4.13 and FourPhonon 1.3, with our own scripts for the force constants", "known_error": "In our test of r²SCAN near 300 K on 44 crystals that are bonded in three dimensions, it lay typically 13% above single crystals' measured values and 50% above polycrystals', and one in ten was off by a factor of 2."}, "notes": ["The crystal is taken as perfectly ordered, and any mixing of its elements on one kind of site, as in a solid solution, would usually lower the conductivity, and greatly if their masses differ widely.", "The conductivity is a mean over directions, for the perfect lattice as it is at 0 K, whether or not that survives to this temperature.", "The force constants were fitted to the forces in 70 randomly displaced supercells, with Born charges found by perturbation theory in our DFT code with r²SCAN.", "The strongest bonds set the cubic forces' share, which says little of a loosely held atom.", "The carriers' medians are weighted by the heat that each mode carries, and that of the free path needn't be the product of the other two. These medians follow whichever modes still carry the heat, so more scattering can raise them.", "Branches are counted from the lowest at each wavevector.", "The phonons' mesh has 189 wavevectors, and a listed mode's share of the heat is that of all its equivalent wavevectors together. The modes nearest Γ also stand for the longer waves that the mesh misses, so their shares, and those of the lowest frequencies, depend on the mesh. The four-phonon rates are sampled at random, so the lifetime and share of a mode that is scattered mostly that way can be far off.", "Tunnelling between branches is in the conductivity, and is left out of the shares of the heat and of the medians.", "The 4f levels of Dy, which scatter phonons and hold heat in a real crystal, are left out.", "Wavevectors q are in the reciprocal axes of the conventional cell.", "Our tests of these vibrations against measurement had no crystal with a partly filled 4f shell in the core.", "The remaining notes are on the crystal's structure and ground state.", "Dy is calculated as trivalent, with its 4f electrons held in the core, so their moment and levels are left out. Its PAW file is pslibrary's, regenerated with an added f projector that was set by agreement with VASP.", "The gap in r²SCAN is usually too narrow, but the 4f levels that are left out, above all Pr's and Tb's, can really lie inside a wide gap, and make the real one narrower still."], "structure": {"cell": {"a": 5.197, "b": 12.27, "c": 6.642, "beta": 113.11}, "sites": [["Dy", "4e", 0.1386, 0.0513, 0.3003], ["Mo", "4e", 0.4221, 0.1434, 0.8707], ["O", "4e", 0.1922, 0.0655, 0.9618], ["O", "4e", 0.2627, 0.6535, 0.4064], ["O", "4e", 0.308, 0.2234, 0.2939], ["O", "4e", 0.4959, 0.0692, 0.6638], ["F", "4e", 0.0443, 0.5986, 0.9622]], "relaxed_in": "r²SCAN", "starting_structure": "a calculated one from the Materials Project"}, "values": {"conductivity_W_per_m_K": 2.5, "conductivity_by_axis_W_per_m_K": {"a": 2.5, "b": 2.2, "c": 2.9}, "principal_conductivities_W_per_m_K": [2.2, 2.4, 2.9], "isotopically_pure_conductivity_W_per_m_K": 2.5, "conductivity_in_100_nm_grains_W_per_m_K": 1.9, "conductivity_by_axis_within_one_100_nm_grain_W_per_m_K": {"a": 1.9, "b": 1.6, "c": 2.3}, "frequency_below_which_heat_is_carried_in_100_nm_grains_cm-1": {"50%": 55, "90%": 350}, "percent_of_heat_by_the_lowest_three_branches_in_100_nm_grains": 52, "lattice_thermal_diffusivity_mm2_per_s": 1.1, "isochoric_heat_capacity_MJ_per_m3_K": 2.28, "heat_carriers": {"median_free_path_nm": 25, "median_speed_km_per_s": 2.4, "median_lifetime_ps": 9.0, "percent_of_heat_capacity_that_carries_half_the_heat": 0.64}, "frequency_below_which_heat_is_carried_cm-1": {"50%": 44, "90%": 220}, "percent_of_heat_by_frequency_cm-1": {"0 to 100": 81, "100 to 200": 9, "200 to 300": 2, "300 to 400": 2, "400 to 500": 1, "500 to 600": 0, "600 to 700": 0, "700 to 800": 3, "over 800": 3}, "percent_of_heat_by_branch": {"1": 24, "2": 23, "3": 15, "4": 8, "5": 8, "6": 1, "7 to 84": 21}, "modes_that_carry_the_most_heat": [{"branch": 1, "at": "q = (0, 1/3, 0)", "equivalent_wavevectors": 2, "frequency_cm-1": 21, "speed_km_per_s": 2.2, "lifetime_ps": 66, "percent_of_heat": 4.0}, {"branch": 3, "at": "q = (0, 0, 1/7)", "equivalent_wavevectors": 2, "frequency_cm-1": 40, "speed_km_per_s": 5.0, "lifetime_ps": 16, "percent_of_heat": 3.4}, {"branch": 1, "at": "q = (1/9, 0, −1/7)", "equivalent_wavevectors": 2, "frequency_cm-1": 22, "speed_km_per_s": 2.5, "lifetime_ps": 55, "percent_of_heat": 3.2}, {"branch": 3, "at": "q = (1/9, 0, 0)", "equivalent_wavevectors": 2, "frequency_cm-1": 38, "speed_km_per_s": 4.7, "lifetime_ps": 16, "percent_of_heat": 3.0}, {"branch": 3, "at": "q = (1/9, 0, −1/7)", "equivalent_wavevectors": 2, "frequency_cm-1": 44, "speed_km_per_s": 4.8, "lifetime_ps": 14, "percent_of_heat": 2.8}, {"branch": 1, "at": "q = (0, 0, 1/7)", "equivalent_wavevectors": 2, "frequency_cm-1": 20, "speed_km_per_s": 2.5, "lifetime_ps": 47, "percent_of_heat": 2.5}, {"branch": 5, "at": "q = (0, 1/3, 1/7)", "equivalent_wavevectors": 4, "frequency_cm-1": 55, "speed_km_per_s": 4.0, "lifetime_ps": 8.1, "percent_of_heat": 2.2}, {"branch": 1, "at": "q = (1/9, 0, 0)", "equivalent_wavevectors": 2, "frequency_cm-1": 20, "speed_km_per_s": 2.5, "lifetime_ps": 40, "percent_of_heat": 2.2}], "heat_capacity_weighted_anharmonic_linewidth_percent_of_frequency": 2.9, "cubic_forces_at_classical_thermal_displacements_percent_of_harmonic": 14, "four_phonon_percent_of_heat_carrying_phonons_scattering": 17, "tunnelling_percent_of_conductivity": 14}, "ground_state": {"method": "r²SCAN", "program": "our DFT code", "energy_above_hull_meV_per_atom": 0, "magnetic_order_without_4f_moments": "none"}, "notes_on_the_results": {"notes": ["The direction of the lowest principal value lies along b.", "The conductivity would be 21% higher without four-phonon scattering, and unchanged in the relaxation-time approximation.", "Our own correction for the longest sound waves, which phono3py's mesh samples poorly, gives 16% of the conductivity.", "The grains' walls are taken to scatter every phonon. The conductivity in grains includes 0.36 W/(m K) of tunnelling, which was calculated again with the walls' scattering added to the modes' widths. The values by axis within one grain include tunnelling.", "Tunnelling isn't calculated again for the mean values without four-phonon scattering and with one isotope of each element, but is held at 0.35 W/(m K).", "By the fitted force constants, the lowest optical mode at Γ is 48 cm⁻¹, with 53% of its kinetic energy on Dy, 26% on Mo and 14% on O; and the lowest mode of the waves that double the cell, at q = (0, 1/2, 0), is 30 cm⁻¹, moving the atoms mostly along c, with 50% of its kinetic energy on Dy, 28% on Mo and 17% on O. Under 40 cm⁻¹ the fit can be off by tens of cm⁻¹, and can hide a weak instability. A mode can be low because its atoms are heavy, so these shares needn't show which atom is held most loosely.", "A separate calculation of its harmonic spectrum, by frozen waves, found no imaginary mode at its own wavevectors."]}, "run_times": {"this_property": ["Drawing of randomly displaced supercells: 3 s on 4 vCPUs (AMD EPYC).", "Our DFT code, r²SCAN single point, 72 runs: from 9 s (140 atoms, 1 k-point) to 36 s (140 atoms, 6 k-points) on 16 vCPUs (AMD EPYC), summing to 18 min.", "Our DFT code, r²SCAN single point, 2 runs (84 atoms, 2 k-points): 22 to 23 s each on 4 vCPUs (AMD EPYC).", "Our DFT code, r²SCAN DFPT permittivity and Born charges with their ground state (28 atoms, 24 k-points): 2.6 min on 16 vCPUs (AMD EPYC).", "phono3py and FourPhonon, phonon Boltzmann transport with three-phonon scattering and randomly sampled four-phonon processes, after a fit of force constants to given forces (28 atoms, 189 three-phonon q-points): 9.3 min on 16 vCPUs (AMD EPYC).", "Together these used 8.1 vCPU-hours."]}}